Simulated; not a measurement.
{"formula": "SrCuCrS3", "space_group": "P2_1/m", "property": "infrared spectrum", "method": {"name": "r²SCAN, from the harmonic vibrations at Γ and the Born charges, with those charges from Berry phases, and with the electronic permittivity in HSE06", "program": "dft", "known_error": "In our tests of r²SCAN on 200 measured infrared and Raman lines of 41 crystals, half of the frequencies were within 1.6% and nine in ten within 7%, soft ones worst, but no intensity was compared with a measurement; none of those tests was on a magnet."}, "notes": ["In our tests HSE06's electronic permittivity was 5% below the measured one in MnO, and 7 to 25% below PBEsol+U's in four oxides.", "By symmetry, the optical modes are 12Ag + 6Bg, seen in Raman spectra alone; and 5Au + 10Bu, seen in infrared spectra alone.", "Only a few kinds of bond are examined in naming a mode's motion, so it may also stretch others.", "The lines are at their harmonic, transverse frequencies. Stability away from Γ wasn't calculated. Intensities are areas, averaged over directions and for a mole of the formula as it's written. A relative one has the largest as 100, and is null where symmetry forbids the line. Brackets give the direction of the field that is absorbed. Only the main shares of the kinetic energy are given.", "The remaining notes are on the crystal's structure and ground state.", "r²SCAN can choose the wrong magnetic order, or give one to a crystal that really has none."], "caution": "The crystal's structure or ground state is in some doubt; see the notes after the results.", "structure": {"cell": {"a": 7.565, "b": 3.744, "c": 8.47, "beta": 106.69}, "sites": [["Sr", "2e", 0.2105, 0.25, 0.2556], ["Cu", "2e", 0.0836, 0.25, 0.5918], ["Cr", "2e", 0.6707, 0.25, 0.1521], ["S", "2e", 0.1198, 0.25, 0.8688], ["S", "2e", 0.5433, 0.25, 0.8571], ["S", "2e", 0.7544, 0.25, 0.4562]], "relaxed_in": "r²SCAN", "starting_structure": "a calculated one from the Open Quantum Materials Database"}, "values": {"infrared_active_lines": 15, "strongest_line_cm-1": 276, "its_intensity_km_per_mol": 440, "total_intensity_km_per_mol": 1938, "highest_polar_longitudinal_frequency_cm-1": 346, "lines": [{"frequency_cm-1": 64, "symmetry": "Bu (⊥ b)", "relative_intensity": 3, "raman_active": false, "kinetic_energy": "Cu 41%, Sr 34%, S 20%"}, {"frequency_cm-1": 77, "symmetry": "Ag", "relative_intensity": null, "raman_active": true, "kinetic_energy": "Sr 64%"}, {"frequency_cm-1": 86, "symmetry": "Au (∥ b)", "relative_intensity": 0, "raman_active": false, "kinetic_energy": "Cu 65%, S 18%"}, {"frequency_cm-1": 93, "symmetry": "Bg", "relative_intensity": null, "raman_active": true, "kinetic_energy": "Sr 88%"}, {"frequency_cm-1": 102, "symmetry": "Ag", "relative_intensity": null, "raman_active": true, "kinetic_energy": "Sr 48%, Cu 39%"}, {"frequency_cm-1": 122, "symmetry": "Bu (⊥ b)", "relative_intensity": 4, "raman_active": false, "kinetic_energy": "Cu 48%, Sr 29%, S 17%"}, {"frequency_cm-1": 122, "symmetry": "Ag", "relative_intensity": null, "raman_active": true, "kinetic_energy": "Sr 50%, Cu 47%"}, {"frequency_cm-1": 123, "symmetry": "Bg", "relative_intensity": null, "raman_active": true, "kinetic_energy": "Cu 58%, S 27%"}, {"frequency_cm-1": 127, "symmetry": "Au (∥ b)", "relative_intensity": 7, "raman_active": false, "kinetic_energy": "Sr 59%, Cr 27%"}, {"frequency_cm-1": 132, "symmetry": "Bu (⊥ b)", "relative_intensity": 9, "raman_active": false, "kinetic_energy": "S 31%, Cu 29%, Cr 26%"}, {"frequency_cm-1": 142, "symmetry": "Ag", "relative_intensity": null, "raman_active": true, "kinetic_energy": "Cu 59%, S 20%"}, {"frequency_cm-1": 150, "symmetry": "Bg", "relative_intensity": null, "raman_active": true, "kinetic_energy": "Cr 45%, S 27%, Cu 19%"}, {"frequency_cm-1": 154, "symmetry": "Bu (⊥ b)", "relative_intensity": 57, "raman_active": false, "kinetic_energy": "Sr 59%, S 25%, Cr 15%"}, {"frequency_cm-1": 167, "symmetry": "Ag", "relative_intensity": null, "raman_active": true, "kinetic_energy": "Cr 38%, S 29%, Cu 21%"}, {"frequency_cm-1": 210, "symmetry": "Bu (⊥ b)", "relative_intensity": 13, "raman_active": false, "kinetic_energy": "S 68%, Cu 26%", "motion": "stretches Cu–S"}, {"frequency_cm-1": 212, "symmetry": "Ag", "relative_intensity": null, "raman_active": true, "kinetic_energy": "S 45%, Cr 45%"}, {"frequency_cm-1": 218, "symmetry": "Au (∥ b)", "relative_intensity": 72, "raman_active": false, "kinetic_energy": "S 82%, Cr 16%", "motion": "stretches Cr–S"}, {"frequency_cm-1": 225, "symmetry": "Au (∥ b)", "relative_intensity": 0, "raman_active": false, "kinetic_energy": "S 85%", "motion": "stretches Cu–S"}, {"frequency_cm-1": 232, "symmetry": "Bg", "relative_intensity": null, "raman_active": true, "kinetic_energy": "S 76%, Cr 24%", "motion": "stretches Cr–S"}, {"frequency_cm-1": 246, "symmetry": "Ag", "relative_intensity": null, "raman_active": true, "kinetic_energy": "S 90%"}, {"frequency_cm-1": 247, "symmetry": "Bu (⊥ b)", "relative_intensity": 76, "raman_active": false, "kinetic_energy": "S 82%", "motion": "stretches Cr–S and Cu–S"}, {"frequency_cm-1": 261, "symmetry": "Ag", "relative_intensity": null, "raman_active": true, "kinetic_energy": "S 85%", "motion": "stretches Cu–S"}, {"frequency_cm-1": 262, "symmetry": "Bg", "relative_intensity": null, "raman_active": true, "kinetic_energy": "S 77%, Cu 20%", "motion": "stretches Cu–S"}, {"frequency_cm-1": 274, "symmetry": "Bu (⊥ b)", "relative_intensity": 31, "raman_active": false, "kinetic_energy": "S 71%, Cr 27%", "motion": "stretches Cr–S"}, {"frequency_cm-1": 274, "symmetry": "Bg", "relative_intensity": null, "raman_active": true, "kinetic_energy": "S 85%", "motion": "stretches Cr–S"}, {"frequency_cm-1": 276, "symmetry": "Au (∥ b)", "relative_intensity": 100, "raman_active": false, "kinetic_energy": "S 69%, Cr 30%", "motion": "stretches Cr–S"}, {"frequency_cm-1": 283, "symmetry": "Ag", "relative_intensity": null, "raman_active": true, "kinetic_energy": "S 68%, Cr 32%", "motion": "stretches Cr–S"}, {"frequency_cm-1": 294, "symmetry": "Ag", "relative_intensity": null, "raman_active": true, "kinetic_energy": "S 86%", "motion": "stretches Cu–S"}, {"frequency_cm-1": 297, "symmetry": "Bu (⊥ b)", "relative_intensity": 26, "raman_active": false, "kinetic_energy": "S 75%, Cr 22%", "motion": "stretches Cr–S"}, {"frequency_cm-1": 308, "symmetry": "Ag", "relative_intensity": null, "raman_active": true, "kinetic_energy": "S 58%, Cr 41%", "motion": "stretches Cr–S"}, {"frequency_cm-1": 317, "symmetry": "Bu (⊥ b)", "relative_intensity": 21, "raman_active": false, "kinetic_energy": "S 76%, Cr 23%", "motion": "stretches Cr–S"}, {"frequency_cm-1": 318, "symmetry": "Ag", "relative_intensity": null, "raman_active": true, "kinetic_energy": "S 96%"}, {"frequency_cm-1": 320, "symmetry": "Bu (⊥ b)", "relative_intensity": 21, "raman_active": false, "kinetic_energy": "S 70%, Cr 29%", "motion": "stretches Cr–S"}]}, "ground_state": {"method": "r²SCAN", "program": "dft", "energy_above_hull_meV_per_atom": 31, "magnetic_order": "antiferromagnetic"}, "notes_on_the_results": {"notes": ["The Born charges, as means over directions and each element's atoms, are 2.90 for Sr, 0.49 for Cu, 2.60 for Cr and −2.00 for S. A line's dipole needn't follow from the mean Born charges, since their principal values run from 2.46 to 3.75 for Sr, from 1.03 to 3.59 for Cr and from −3.04 to −1.26 for S.", "The remaining notes are on the crystal's structure and ground state.", "Without a U, the gap in r²SCAN of a compound with moments on an open d shell can be several times too narrow."]}, "run_times": {"this_property": ["r²SCAN finite-difference Γ-point phonons with their ground state (24 atoms, 84 k-points, spin-polarised): 8.0 min on 16 vCPUs (AMD EPYC).", "r²SCAN single point with Berry-phase polarisation, 25 runs (24 atoms, 150 k-points, spin-polarised): 31 s to 4.0 min each on 16 vCPUs, summing to 29 min.", "HSE06 single point (24 atoms, 18 k-points, spin-polarised): 33 s on 16 vCPUs (AMD EPYC).", "HSE06 DFPT permittivity and Born charges with their ground state (24 atoms, 18 k-points, further k-points of its own for the field's response, spin-polarised): 23 min on 32 vCPUs (AMD EPYC).", "Together these used 22 vCPU-hours."]}}